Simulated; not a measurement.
{"formula": "Ag3SiSe4", "space_group": "I-42m", "property": "plasma frequency and Fermi velocity", "method": {"name": "r²SCAN+rVV10", "program": "The DFT code and BoltzTraP2 26.3.1", "known_error": "In our tests on 28 metals, its plasma frequencies missed the measured ones by 13% in the median and were mostly too high, most of all in the magnets Fe and FeSn, at 1.7 and 2.6 times the measured."}, "notes": ["BoltzTraP2 interpolated the bands from 278 irreducible k-points. The sums over the Fermi surface are at 300 K, without spin–orbit coupling. The plasma frequency is Drude's, unscreened. All electrons are taken to have one mean free path λ, which isn't calculated. Correlations that make electrons heavier are left out."], "structure": {"cell": {"a": 5.848, "c": 11.513}, "sites": [["Ag", "2a", 0, 0, 0], ["Ag", "4d", 0, 0.5, 0.25], ["Si", "2b", 0, 0, 0.5], ["Se", "8i", 0.2249, 0.2249, 0.3855]], "relaxed_in": "r²SCAN+rVV10", "starting_structure": "a calculated one from the Alexandria database"}, "values": {"plasma_frequency_eV": 2.18, "rms_fermi_velocity_1e5_m_per_s": 2.09, "resistivity_times_mean_free_path_1e-16_ohm_m2": 22.9, "lowest_plasma_frequency_eV": 2.03, "highest_plasma_frequency_eV": 2.26, "resistivity_times_mean_free_path_along_best_axis_1e-16_ohm_m2": 20.7, "resistivity_times_mean_free_path_along_worst_axis_1e-16_ohm_m2": 29.0}, "ground_state": {"method": "r²SCAN+rVV10", "program": "dft", "energy_above_hull_meV_per_atom": 54, "magnetic_order": "none"}, "notes_on_the_results": {"notes": ["The plasma frequency is 2.26 eV in the ab plane and 2.03 along c, with a root mean square of 2.18. On their own k-mesh, these sums have 1.03 states per eV and atom at the Fermi level.", "The resistivity times λ is 20.7 × 10⁻¹⁶ Ω m² in the ab plane and 29.0 along c, with a harmonic mean of 22.9."]}, "run_times": {"this_property": ["r²SCAN+rVV10 single point with band energies (8 atoms, 245 k-points, bands at 46 k-points): 23 s on 4 vCPUs (AMD EPYC).", "r²SCAN+rVV10 single point with band energies, 4 runs (8 atoms, 245 k-points): from 13 s (bands at 105 k-points) to 26 s (bands at 278 k-points) on 16 vCPUs (AMD EPYC), summing to 87 s.", "BoltzTraP2, band interpolation and Boltzmann transport, 3 runs (8 atoms, 3 bands): from 3 s (46 irreducible k-points) to 4 s (278 irreducible k-points) on 4 vCPUs (AMD EPYC), summing to 10 s.", "Together these used 25 vCPU-minutes."]}}